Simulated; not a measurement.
{"formula": "Sb2Te3", "space_group": "R-3m", "property": "a dopant's or impurity's charge states, levels and formation energy", "of": {"defect": "Be on Sb's site"}, "series": ["Guests on Sb's site in Sb2Te3 (R-3m)", "Be on Sb's site in different crystals"], "results": {"r²SCAN+rVV10": {"method": {"name": "r²SCAN+rVV10 supercell at one k-point, searched from several starting structures in PBEsol, corrected for its size, and set against HSE06's band edges, with the energies of the states that are stable or nearly so from a larger supercell of 95 atoms at four k-points", "program": "VASP 6.6.1 for the supercells and the alignment of the band edges, and our DFT code for the host's permittivities, gap in HSE06 and competing phases, with our own scripts for the search, the relaxations and the size correction", "known_error": "As it's run here, 23 levels of single acceptors were 0.20 eV from measured ones on average, or 48% of their mean depth, and mostly too deep. It gave no value for 1 more, which may be the harder ones. For impurities of all sorts it missed our pass mark in Ge, since it lacked over a fifth of the levels and it often mistook the change from one guest to another: 29 levels were 24% of the gap off on average, and mostly too high. The tests of the method as it's run here weren't blind: the calculation, and our rules for which values count, were refined after results on those cases had been seen, though nothing was fitted to them. With earlier builds and no larger supercell, a blind test missed our pass mark on 15 acceptors, whose depths were 0.20 eV from measured ones on average (75% of the mean depth), and mostly too large. Formation energies were checked only for 8 interstitial 3d metals in Si, and were 0.43 eV (16%) from measured ones on average, and mostly too low.", "formation_energies": "They are VASP's, all shifted by under 0.01 eV, which is our DFT code's difference from it on single points at a charge of −1, each with its own elements. That is because VASP's PAW files here are lighter."}, "values": {"host_band_gap_in_HSE06_eV": 0.43, "stable_charges": [0, -1], "transition_levels": [{"charges": "0/-1", "rests_on": "a hydrogen-like model with r²SCAN's band mass", "above_valence_band_eV": 0.0, "below_conduction_band_eV": 0.43, "kind": "shallow acceptor"}], "formation_energy_with_fermi_level_at_valence_band_top_eV": {"0": 0.76, "-1": 0.76}, "formation_energy_with_fermi_level_in_mid_gap_eV": 0.55, "growth_for_these_energies": {"favours_the_defect": "most", "chemical_potentials_from_elements_at_0_K_eV": {"Be": -0.92, "Sb": -0.33}, "in_equilibrium_with": ["elemental Te", "solid BeTe from the Materials Project"]}}, "bader_charges": {"method": "Bader's partition of r²SCAN+rVV10's density in our DFT code, on VASP's structures and spins, in units of e. They are usually much smaller than formal charges.", "by_the_cell's_charge": {"−1": {"guest": 1.54, "atom_that_it_replaces": 0.59, "nearest_neighbours": [{"element": "Te", "count": 3, "mean_charge": -0.78, "in_the_perfect_crystal": -0.34}]}}}, "second_code": {"method": "Our DFT code repeated the stable states in r²SCAN+rVV10 as single points on VASP's structures and spins, with its own PAW files and its own energies of the elements. It then searched each for a lower electronic state, with the spin free and the atoms held. The structures, the band edges, any change in a larger supercell and any hydrogen-like estimate are taken from the first calculation, so those aren't checked.", "formation_energy_from_the_elements_in_mid_gap": {"VASP_eV": -0.05, "dft_eV": -0.05}, "search_by_charge": {"−1": "It found no state more than 0.05 eV lower."}}}, "HSE06": {"method": {"name": "HSE06 supercell at one k-point, with the atoms relaxed from where r²SCAN+rVV10 left them after a search in PBEsol, and corrected for its size, with r²SCAN+rVV10's changes of energy in a larger supercell of 95 atoms at four k-points", "program": "Our DFT code, after the semilocal runs in VASP 6.6.1, with our own scripts for the search, the relaxations and the size correction", "known_error": "As it's run here, 22 levels of single acceptors were 0.12 eV from measured ones on average, or 29% of their mean depth. It gave no value for 2 more, which may be the harder ones. For impurities of all sorts it missed our pass mark in Ge, since it lacked over a fifth of the levels and it often mistook the change from one guest to another: 30 levels were 24% of the gap off on average, and mostly too high. The tests of the method as it's run here weren't blind: the calculation, and our rules for which values count, were refined after results on those cases had been seen, though nothing was fitted to them."}, "values": {"host_band_gap_eV": 0.47, "stable_charges": [0, -1], "transition_levels": [{"charges": "0/-1", "rests_on": "a hydrogen-like model with r²SCAN's band mass", "above_valence_band_eV": 0.0, "below_conduction_band_eV": 0.47, "kind": "shallow acceptor"}]}}, "DD-RSH-CAM": {"method": {"name": "DD-RSH-CAM supercell at one k-point, with the atoms relaxed from where r²SCAN+rVV10 left them after a search in PBEsol, and corrected for its size, with r²SCAN+rVV10's changes of energy in a larger supercell of 95 atoms at four k-points", "program": "Our DFT code, after the semilocal runs in VASP 6.6.1, with our own scripts for the search, the relaxations and the size correction", "known_error": "As it's run here, 20 levels of single acceptors were 0.53 eV from measured ones on average, or 122% of their mean depth, and mostly too deep. We count that as a miss. It gave no value for 4 more, which may be the harder ones. For impurities of all sorts it missed our pass mark in Ge, since it lacked over a fifth of the levels and it often mistook the change from one guest to another: 30 levels were 23% of the gap off on average, and mostly too high. The tests of the method as it's run here weren't blind: the calculation, and our rules for which values count, were refined after results on those cases had been seen, though nothing was fitted to them."}, "values": {"host_band_gap_eV": 0.28, "stable_charges": [0, -1], "transition_levels": [{"charges": "0/-1", "rests_on": "a hydrogen-like model with r²SCAN's band mass", "above_valence_band_eV": 0.0, "below_conduction_band_eV": 0.28, "kind": "shallow acceptor"}]}}}, "agreement": "The functionals r²SCAN+rVV10, HSE06 and DD-RSH-CAM agree that this defect can turn negative (an acceptor level), and that it is stable at a charge of 0 and −1. A level counts here however deep it is, and needn't dope the crystal. The one level that can be compared is (0/−1): r²SCAN+rVV10, HSE06 and DD-RSH-CAM make it shallow by the same hydrogen-like model, and differ by under 1% of the gap. These results aren't independent: the hybrids start from r²SCAN+rVV10's structures and spins, or from each other's, and try no other charge, and r²SCAN+rVV10 takes HSE06's band edges.", "formation_energy_from_the_elements_in_mid_gap": {"about": "The guest comes from its element at 0 K, and any atom that it replaces returns to its own, so no compound limits their chemical potentials. The Fermi level is in the middle of HSE06's gap, and each method has its own lowest charge there. The elements have r²SCAN's structures and magnetic orders in each method, but for weak moments and moves worth under 0.05 eV, and any change that r²SCAN found in a larger supercell is added in each. Unless it's noted otherwise, the r²SCAN and rev-vdW-DF2 values are VASP's, shifted by our DFT code's difference from it on single points in r²SCAN. The HSE06 value comes from the same code and supercells as its levels, with no dispersion forces. The rev-vdW-DF2 value comes from single points in VASP on r²SCAN's structures and spins, at each charge within 0.5 eV of the lowest in r²SCAN. HSE06's and rev-vdW-DF2's formation energies haven't been checked against measurements.", "r²SCAN+rVV10": {"program": "VASP, shifted towards our DFT code", "charge": -1, "energy_eV": -0.05}, "HSE06": {"program": "our DFT code", "charge": -1, "energy_eV": -0.16, "by_charge_with_fermi_level_at_valence_band_top_eV": {"−1": 0.07}}, "rev-vdW-DF2": {"program": "VASP, shifted towards our DFT code", "charge": -1, "energy_eV": 0.13}, "agreement": {"on_the_sign": "they disagree", "spread_eV": 0.29, "spread_as_percent_of_the_mean_size": 256}}, "explaining_quantities": {"about": "These are for the first supercell, and the charges that came out stable, except those whose energy is only an estimate. Each functional relaxes from the last one's structure, and stops once it's predicted to gain under 8 meV more (16 in r²SCAN, after its first step), so distances may be a few hundredths of an Å off its own minimum, or still the last one's. One k-point can split bonds that should be equal, by as much as 6% for a soft centre in a narrow gap, and so a splitting of that size doesn't show a real distortion. A guest's move off its site may be false too. Orbitals are Kohn–Sham ones at the supercell's one k-point, which misses the band edges, and count from that functional's own valence-band top with no correction for the cell's charge, so they aren't transition levels. The nearest atoms needn't all be bonded.", "host_band_edges_on_r²SCAN+rVV10's_structure_with_the_mean_potentials_aligned": {"r²SCAN+rVV10": {"valence_band_top_eV": 0.0, "conduction_band_bottom_eV": 0.26}, "HSE06": {"valence_band_top_eV": -0.16, "conduction_band_bottom_eV": 0.27}}, "host_static_permittivity_in_r²SCAN_principal_values": [32.1, 232.4, 232.4], "r²SCAN+rVV10": {"moments_and_shares": "within VASP's atomic spheres", "nearest_atoms_of_the_replaced_atom_Å": {"Te": [2.98, 3.01, 3.02, 3.16, 3.17, 3.17]}, "by_charge": {"-1": {"no_atom_moved_in_this_functional": true, "nearest_atoms_Å": {"Te": [2.39, 2.4, 2.4, 3.83, 3.86, 3.89]}, "guest_off_its_site_Å": 1.02, "largest_move_of_a_host_atom_Å": 0.23, "the_cell's_moment_μB": 0, "highest_filled_orbital": {"eV": -0.33, "percent_on_the_guest": 0}, "lowest_empty_orbital": {"eV": 0.36, "percent_on_the_guest": 2}}}}, "HSE06": {"moments_and_shares": "Hirshfeld's and Voronoi's, in our DFT code", "nearest_atoms_of_the_replaced_atom_Å": {"Te": [2.97, 3.0, 3.0, 3.15, 3.16, 3.16]}, "by_charge": {"-1": {"nearest_atoms_Å": {"Te": [2.39, 2.39, 2.4, 3.87, 3.89, 3.91]}, "guest_off_its_site_Å": 1.04, "largest_move_of_a_host_atom_Å": 0.21, "the_cell's_moment_μB": 0, "highest_filled_orbital": {"eV": -0.32, "percent_on_the_guest": 1}, "lowest_empty_orbital": {"eV": 0.63, "percent_on_the_guest": 2}}}}, "DD-RSH-CAM": {"moments_and_shares": "Hirshfeld's and Voronoi's, in our DFT code", "nearest_atoms_of_the_replaced_atom_Å": {"Te": [2.97, 3.0, 3.01, 3.16, 3.17, 3.17]}, "by_charge": {"-1": {"nearest_atoms_Å": {"Te": [2.39, 2.39, 2.4, 3.87, 3.88, 3.91]}, "guest_off_its_site_Å": 1.04, "largest_move_of_a_host_atom_Å": 0.21, "the_cell's_moment_μB": 0, "highest_filled_orbital": {"eV": -0.33, "percent_on_the_guest": 1}, "lowest_empty_orbital": {"eV": 0.45, "percent_on_the_guest": 2}}}}}, "structure": {"host": {"relaxed_in": "r²SCAN+rVV10", "relaxed_by": "our DFT code", "cell": {"a": 4.286, "c": 30.922}, "sites": [["Sb", "6c", 0, 0, 0.3973], ["Te", "3a", 0, 0, 0], ["Te", "6c", 0, 0, 0.2145]], "starting_structure": "a measured one from the Crystallography Open Database"}, "defect_in_r²SCAN+rVV10": {"supercell_vectors_Å": [[10.716, -3.712, 0.0], [-4.286, 2.475, -10.307], [0.0, 14.849, 0.0]], "the_16_nearest_atoms_from_the_guest_by_charge_Å": {"-1": [["Te", 2.02, -1.11, 0.62], ["Te", -2.03, -1.14, 0.59], ["Te", 0.0, 2.34, 0.56], ["Te", 0.07, -2.39, -2.99], ["Te", -2.08, 1.26, -3.0], ["Te", 2.13, 1.24, -3.01], ["Sb", -2.04, -3.65, -1.07], ["Sb", -4.23, 0.05, -1.08], ["Sb", -2.14, 3.67, -1.05], ["Sb", 2.13, -3.68, -1.04], ["Sb", 4.27, 0.06, -1.03], ["Te", 0.06, -2.46, 3.64], ["Te", -2.08, 1.29, 3.65], ["Sb", 2.18, 3.68, -1.08], ["Te", 2.2, 1.27, 3.68], ["Te", 0.01, -4.92, 0.69]]}}}, "notes": {"on all the methods": ["Charges from +1 to −1 were calculated, in a supercell of 50 atoms whose images lie 11.3 Å apart. There, at one mean-value k-point, away from Γ, VASP relaxed 27 defect structures with PBEsol, and then, with r²SCAN+rVV10, the best at each charge that the defect held. A relaxation stops, often at its first step in the second functional, once it is predicted to gain under 4 meV more in the first or 8 meV in the second (16 after its first step), and that gain is counted. One that runs out of steps may have up to 50 meV left. The size correction (after Kumagai and Oba) uses a static permittivity of 32 to over 200 by axis. Across a direct gap of only 0.29 eV that permittivity may be too large, and so the correction too small. It may also be unconverged. Of the structures in PBEsol, 12 began from random distortions, at a charge of −1. Where PBEsol left other forms near the best there, the lowest few were relaxed in r²SCAN+rVV10 too. That stage found no clearly lower state that is counted.", "Only the nearest neighbours are listed, so longer bonds may be left out.", "Every value leaves out spin–orbit coupling, which in r²SCAN+rVV10 narrows the host's gap by 0.16 eV (59%).", "The host was relaxed with its symmetry kept. On a coarser k-mesh that both codes took, VASP's gap with the supercell's PAW files differs from our DFT code's in HSE06 by −0.080 eV (−18.4%), and in DD-RSH-CAM by −0.078 eV (−27.9%). The conduction-band bottom is set by our DFT code's gap, so depths below it from VASP's cells would change by as much against VASP's own.", "DD-RSH-CAM's share of exact exchange comes from the electronic permittivity in r²SCAN, and wasn't made self-consistent. Fitted to the screening in the random-phase approximation on r²SCAN's bands, its inverse range is 1.18 Å⁻¹.", "Spin–orbit coupling closes the host's gap in r²SCAN, or nearly does, and may invert its bands, so that gap's change may understate how far the edges move.", "The search can still miss a lower structure. In 91 settled defects of a random sample, twelve further random starting structures at each charge that they held lowered the least energy at some Fermi level by over 0.1 eV in 11, in r²SCAN's first supercell. The median of those falls was 0.4 eV (17% of the gap), and the largest 1.9 eV. Counting unstable charges too, 27 of 424 states fell by over 0.1 eV. This record's values include no such further random structures.", "To scale any error here, 0.1 eV is 23% of this crystal's gap in HSE06. The tests and other runs of ours that the methods' notes cite mostly used earlier builds of the programs."], "on r²SCAN+rVV10": ["Aligned by the mean electrostatic potential, HSE06's valence-band top lies 0.16 eV below r²SCAN+rVV10's, and its conduction-band bottom 0.02 eV above r²SCAN+rVV10's, whose gap is 0.26 eV with the supercell's settings. Unless it is said below, a deep level stays put while those edges move, so its depth changes by that edge's shift.", "With r²SCAN+rVV10, VASP also relaxed the states that are stable or nearly so in a larger supercell, of 95 atoms whose images lie 14.9 Å apart, and corrected them likewise. That changed their energies by +0.04 eV at −1. In that cell they and the perfect crystal were last relaxed with four k-points in place of one, which by itself changed their energies by up to 0.08 eV. The results include those changes, while the structures are the first cell's. Any other charge takes the change of the nearest one that was repeated. Counting from the valence-band top, the first cell alone gave (0/−1) shallow, under 0.01 eV from the valence-band top by a hydrogen-like model.", "The level (0/−1) is shallow: no deeper state of its hole was found by a search that began in PBEsol, and a hydrogen-like model with a calculated band mass of 0.13 free-electron masses binds it by under 0.01 eV.", "At a charge of −1, it has 3 Te at 2.40 Å, where Sb had 6 Te at 3.00 to 3.17 Å (of which 3 Te are now 3.83 to 3.89 Å away), and lies 1.0 Å off the site.", "The chemical potentials rest on energies at 0 K in r²SCAN+rVV10, by our DFT code, of the elements, the host and any competing phases, each relaxed within its symmetry and searched for lower magnetic states in small cells. Those phases were picked from lists of known and predicted crystals by earlier calculations and learned potentials' estimates, so one may have been missed. Unmeasured cells that seem to be only the host with a little of the guest weren't counted."], "on HSE06": ["Our DFT code then relaxed the perfect cell and two of the defect's structures in HSE06, on the same lattice but without dispersion forces. The perfect cell's atoms moved by up to 0.03 Å, which gained 0.04 eV, and the defect's structures were given the same moves beforehand. The valence-band top and the gap of 0.47 eV are HSE06's by our DFT code for the crystal's own cell, whose atoms were relaxed likewise, but on a k-mesh and with its symmetry kept. That widened the gap by 0.04 eV.", "At each structure's end our DFT code searched for a lower electronic state, with the net spin free. The atoms were held in that search, so it can miss a state that is lower only once they have moved. For the states that count it found none more than 0.03 eV lower.", "With r²SCAN+rVV10, VASP also relaxed the states that are stable or nearly so in a larger supercell, of 95 atoms whose images lie 14.9 Å apart, and corrected them likewise. That changed their energies by +0.04 eV at −1. In that cell they and the perfect crystal were last relaxed with four k-points in place of one, which by itself changed their energies by up to 0.08 eV. HSE06 wasn't run in that cell, and its energies at those charges are given the same changes. Any other charge takes the change of the nearest one that was repeated.", "As the Fermi level rises through the gap, the defect's charge goes from 0 to −1. (0/−1) is shallow: no deeper state of its hole was found, and a hydrogen-like model with a calculated band mass of 0.13 free-electron masses binds it by under 0.01 eV. No positive state was found to be stable in the gap.", "Counting from the valence-band top, the study from r²SCAN+rVV10's energies, in HSE06's gap of 0.43 eV on r²SCAN's structure, has (0/−1) shallow, under 0.01 eV from the valence-band top by a hydrogen-like model.", "At a charge of −1, it has 3 Te at 2.39 Å, where Sb had 6 Te at 2.99 to 3.16 Å (of which 3 Te are now 3.87 to 3.91 Å away), and lies 1.0 Å off the site.", "In HSE06 some of the charge is in a band at a charge of 0, so that state is left out.", "The defect's own relaxation in HSE06 gained 0.02 eV at −1.", "These further numbers aren't settled. A state at a charge of 0 isn't counted, since some of the charge is in a band. If it is counted, then by HSE06's own states, at 0 and −1, (0/−1) lies 0.22 eV inside the valence band. The energy of so spread a hole depends on the cell. At its one k-point, the perfect crystal's highest filled level lies 0.29 eV below the valence-band top, and the hole gains up to 0.08 eV by exchange with itself.", "A shallow level's depth isn't the hybrid's own, since the model takes the mass and permittivity that the study in r²SCAN used."], "on DD-RSH-CAM": ["Our DFT code then relaxed the perfect cell and two of the defect's structures in DD-RSH-CAM, on the same lattice but without dispersion forces. The perfect cell's atoms moved by up to 0.01 Å, which gained 0.00 eV, and the defect's structures were given the same moves beforehand. The valence-band top and the gap of 0.28 eV are DD-RSH-CAM's by our DFT code for the crystal's own cell, whose atoms were relaxed likewise, but on a k-mesh and with its symmetry kept. That hardly changed the gap. DD-RSH-CAM's share of exact exchange falls from 100% at short range to 3% at long range, which is the inverse of the crystal's electronic permittivity, and is half way between at 0.4 Å.", "At each structure's end our DFT code searched for a lower electronic state, with the net spin free. The atoms were held in that search, so it can miss a state that is lower only once they have moved. For the states that count it found none more than 0.03 eV lower.", "With r²SCAN+rVV10, VASP also relaxed the states that are stable or nearly so in a larger supercell, of 95 atoms whose images lie 14.9 Å apart, and corrected them likewise. That changed their energies by +0.04 eV at −1. In that cell they and the perfect crystal were last relaxed with four k-points in place of one, which by itself changed their energies by up to 0.08 eV. DD-RSH-CAM wasn't run in that cell, and its energies at those charges are given the same changes. Any other charge takes the change of the nearest one that was repeated.", "As the Fermi level rises through the gap, the defect's charge goes from 0 to −1. (0/−1) is shallow: no deeper state of its hole was found, and a hydrogen-like model with a calculated band mass of 0.13 free-electron masses binds it by under 0.01 eV. No positive state was found to be stable in the gap.", "Counting from the valence-band top, the study from r²SCAN+rVV10's energies, in HSE06's gap of 0.4 eV, has (0/−1) shallow, under 0.01 eV from the valence-band top by a hydrogen-like model.", "At a charge of −1, it has 3 Te at 2.39 Å, where Sb had 6 Te at 2.99 to 3.17 Å (of which 3 Te are now 3.87 to 3.91 Å away), and lies 1.0 Å off the site.", "In DD-RSH-CAM some of the charge is in a band at a charge of 0, so that state is left out.", "The defect's own relaxation in DD-RSH-CAM gained 0.01 eV at −1.", "These further numbers aren't settled. A state at a charge of 0 isn't counted, since some of the charge is in a band. If it is counted, then by DD-RSH-CAM's own states, at 0 and −1, (0/−1) lies 0.26 eV inside the valence band. The energy of so spread a hole depends on the cell. At its one k-point, the perfect crystal's highest filled level lies 0.30 eV below the valence-band top, and the hole gains up to 0.05 eV by exchange with itself.", "A shallow level's depth isn't the hybrid's own, since the model takes the mass and permittivity that the study in r²SCAN used."]}, "run_times": ["HSE06 single point, with a search for lower states, in our DFT code (50 atoms): 193 s on 8 vCPUs (AMD EPYC).", "HSE06 relaxation, with a search for lower states, in our DFT code, 3 runs (50 atoms): 161 to 620 s each on 8 vCPUs (AMD EPYC, Intel Xeon).", "HSE06 band edges of the host in our DFT code (5 atoms): 8 s on 16 vCPUs (AMD EPYC).", "HSE06 relaxation of the host's own cell in our DFT code (5 atoms): 22 s on 8 vCPUs (Intel Xeon).", "HSE06 band edges of the host in our DFT code (5 atoms): 18 s on 8 vCPUs (Intel Xeon).", "DD-RSH-CAM single point, with a search for lower states, in our DFT code (50 atoms): 222 s on 8 vCPUs (AMD EPYC).", "DD-RSH-CAM relaxation, with a search for lower states, in our DFT code, 3 runs (50 atoms): 157 to 505 s each on 8 vCPUs (AMD EPYC).", "DD-RSH-CAM band edges of the host in our DFT code (5 atoms): 7 s on 16 vCPUs (AMD EPYC).", "DD-RSH-CAM relaxation of the host's own cell in our DFT code (5 atoms): 43 s on 8 vCPUs (Intel Xeon).", "DD-RSH-CAM band edges of the host in our DFT code (5 atoms): 16 s on 8 vCPUs (AMD EPYC).", "HSE06 single point of a reference in our DFT code, 2 runs (2 atoms): 12 to 18 s each on 8 vCPUs (AMD EPYC).", "r²SCAN+rVV10 single point, with a search for lower states, in our DFT code, 2 runs (50 atoms): 55 to 56 s each on 8 vCPUs (Intel Xeon).", "r²SCAN+rVV10 single point of a reference in our DFT code, 2 runs (2 atoms): 5 s each on 8 vCPUs (AMD EPYC, Intel Xeon)."]}